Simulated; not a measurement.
{"formula": "K2Zn(NH2)4", "space_group": "P-1", "property": "spin–orbit splittings at the band edges", "method": {"name": "r²SCAN with spin–orbit coupling", "program": "dft", "known_error": "In our tests on 11 semiconductors with no atom heavier than tellurium, r²SCAN's split-off energies were typically 5% under the measured ones (in Carrier and Wei, arXiv:cond-mat/0403409), while its gaps are usually too narrow, and its spin splittings have had only one test against measurement (Sakano et al., arXiv:1205.3005)."}, "notes": ["The bands, and so the gap, were made self-consistent with spin–orbit coupling, with no atom moved.", "The crystal has an inversion, which with time reversal keeps every level twofold, so no band's spins are split.", "The remaining notes are on the crystal's structure and ground state.", "The gap in r²SCAN is typically 20 to 30% too narrow, by our tests."], "structure": {"cell": {"a": 6.688, "b": 7.427, "c": 7.888, "alpha": 72.67, "beta": 84.77, "gamma": 63.98}, "sites": [["K", "2i", 0.2036, 0.0639, 0.3203], ["K", "2i", 0.2499, 0.0026, 0.8654], ["Zn", "2i", 0.2845, 0.6003, 0.2306], ["N", "2i", 0.0744, 0.7262, 0.415], ["N", "2i", 0.0986, 0.694, 0.0024], ["N", "2i", 0.4601, 0.2812, 0.3323], ["N", "2i", 0.5039, 0.7343, 0.1812], ["H", "2i", 0.0311, 0.344, 0.5549], ["H", "2i", -0.0027, 0.6196, 0.0349], ["H", "2i", 0.1784, 0.6537, 0.5262], ["H", "2i", 0.2086, 0.6141, 0.9226], ["H", "2i", 0.3886, 0.3484, 0.7098], ["H", "2i", 0.3843, 0.7308, 0.6517], ["H", "2i", 0.4115, 0.2531, 0.4604], ["H", "2i", 0.3995, 0.317, 0.9179]], "relaxed_in": "r²SCAN", "starting_structure": "a calculated one from the Materials Project"}, "values": {"r²SCAN_gap_without_the_coupling_eV": 2.54, "r²SCAN_gap_with_the_coupling_eV": 2.54, "valence_top_at": "Γ", "conduction_bottom_at": "Γ", "valence_spin_splitting_meV": 0, "valence_spin_splitting_coefficient_α_eV_Å": 0, "conduction_spin_splitting_meV": 0, "conduction_spin_splitting_coefficient_α_eV_Å": 0}, "ground_state": {"method": "r²SCAN", "program": "dft", "energy_above_hull_meV_per_atom": 0, "magnetic_order": "none"}, "notes_on_the_results": {"notes": ["Without the coupling, neither edge is a threefold level that lies clear of the other bands, so no split-off energy is given."]}, "run_times": {"this_property": ["r²SCAN+SOC single point with band energies (30 atoms, 36 k-points, with a search for the band edges over many further k-points): 17 s on 16 vCPUs (AMD EPYC)."]}}